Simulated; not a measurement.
{"formula": "CaMnBi2", "space_group": "P4/nmm", "property": "electric field gradients and quadrupole couplings", "method": {"name": "r²SCAN+rVV10", "program": "dft", "known_error": "In our tests on 74 crystals, none a known magnet or with a U, 83 quadrupole couplings lay typically 10% from the measured ones, but small ones can be far off, and in four salts with nearly degenerate d orbitals Fe's Mössbauer splittings were mostly 1.6 to 3 times too large."}, "notes": ["The gradients are for atoms at rest. Vzz is the tensor's principal value of largest size. A coupling is the size of eQVzz/h, for the isotope's tabulated quadrupole moment Q (Stone, IAEA, INDC(NDS)-0833, 2021, and for Bi arXiv:2503.19488). A site's number counts its element's sites in the structure's order. The gradients are calculated with harder PAW data than usual, which can change the gradients at elements other than Bi by about a tenth.", "Spin–orbit coupling is left out, which can move the gradients at and beside Bi. In our tests it moved some heavy elements' by next to nothing, and Bi's in Bi₂Se₃ by over half.", "The gradients are those of the magnetic state, whose order, uneven filling of the orbitals or slight distortion can give a site a gradient or an asymmetry that the structure's symmetry forbids. Where it makes a site's atoms differ, the largest is given. An NQR line leaves out the hyperfine field of that order, which would split it.", "The remaining notes are on the crystal's structure and ground state.", "r²SCAN+rVV10 can give a metal moments that are too large, or that the real one lacks, and can choose the wrong order."], "caution": "Some of these results are doubtful; see the notes after them.", "values": {"sites": {"Ca": {"Vzz_1e21_V_per_m2": -0.15, "asymmetry": 0.0, "isotope": "43Ca", "quadrupole_coupling_size_MHz": 0.152, "highest_NQR_line_MHz": 0.032}, "Mn": {"Vzz_1e21_V_per_m2": 1.26, "asymmetry": 0.0, "isotope": "55Mn", "quadrupole_coupling_size_MHz": 10.1, "highest_NQR_line_MHz": 3.03}, "Bi1": {"Vzz_1e21_V_per_m2": -94.4, "asymmetry": 0.0, "Vzz_axis": "along c", "isotope": "209Bi", "quadrupole_coupling_size_MHz": 963, "highest_NQR_line_MHz": 161}, "Bi2": {"Vzz_1e21_V_per_m2": 1.74, "asymmetry": 0.0, "Vzz_axis": "along c", "isotope": "209Bi", "quadrupole_coupling_size_MHz": 17.8, "highest_NQR_line_MHz": 2.96}}}, "structure": {"origin_choice": 2, "cell": {"a": 4.472, "c": 11.052}, "sites": [["Ca", "2c", 0.25, 0.25, 0.2696], ["Mn", "2a", 0.75, 0.25, 0], ["Bi", "2b", 0.75, 0.25, 0.5], ["Bi", "2c", 0.25, 0.25, 0.8404]], "relaxed_in": "r²SCAN+rVV10", "starting_structure": "a measured one from the Crystallography Open Database"}, "ground_state": {"method": "r²SCAN+rVV10", "program": "dft", "energy_above_hull_meV_per_atom": 0, "magnetic_order": "antiferromagnetic"}, "notes_on_the_results": {"notes": ["By Löwdin's projections, Bi1's p orbital along the axis of Vzz holds 1.50 electrons, and the two across it 0.98 each on average; Bi2's p orbital along the axis of Vzz holds 1.40 electrons, and the two across it 1.41 each on average. These counts move charge from anions to cations, so they compare only between sites with like neighbours, and to about 0.03 electron. In our tests such counts followed large changes of a gradient, but not always those of about 10%.", "At Ca and Mn, a coarser mesh of k-points may change the gradient by up to a quarter, or by 0.04 × 10²¹ V/m² where it is small.", "The remaining notes are on the crystal's structure and ground state.", "Spin–orbit coupling takes the ground state's density of states at the Fermi level from 0.23 to 0.31 per eV per atom."]}, "run_times": {"this_property": ["r²SCAN+rVV10 single point with electric field gradients, 2 runs (8 atoms, spin-polarised, 800 eV cutoff): 1.8 min (784 k-points) and 2.6 min (1,690 k-points) on 16 vCPUs (AMD EPYC).", "r²SCAN+rVV10 single point (8 atoms, 384 k-points, spin-polarised): 28 s on 16 vCPUs (AMD EPYC).", "Together these used 78 vCPU-minutes."]}}